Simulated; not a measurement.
{"film": "amorphous InGaZnO₄ (cooled at 270 K/ps)", "defect": "an oxygen vacancy", "method": "Plane-wave PAW DFT in VASP 6.6.1, with the potentials In_d, Ga_d_GW, Zn, O and H, at 450 eV, in a periodic amorphous cell of about 72 metal atoms, made self-consistent at the one k-point (¼, ¼, ¼). Each run begins with a rough one in PBEsol, which in a charged cell gives a BRMIX warning, as it starts from neutral atoms. Every run is a single point at a structure that r²SCAN relaxed in our DFT code, in a cell that a learned potential had quenched. A defect's structure is a minimum from a search about one site. It needn't be the lowest there, nor its charge the stable one. The cell has one defect for about 100 O, and a uniform background cancels any charge. Its O are matched to the perfect film's by the least movement, which also names any vacant site, and a distance from the defect is from the nearest of that site and its H. The O K edge is the absorption of X-rays by one O's 1s electron, in the dipole approximation, as the mean of three polarisations. The cell is made self-consistent, without spin, with a whole 1s electron or half of one taken from that O and from the cell, in the meta-GGA r²SCAN or LAK. With that density held, the empty levels are found at four special k-points. A line's energy is its level, plus the cost in total energy of the whole hole in the same functional, plus one constant for each method, which puts crystalline ZnO's highest peak at 537.6 eV, the median of seven published spectra, which span 1.1 eV. Lines are Gaussians, 1 eV wide at half height, and there are no vibrations or excitations of a second electron. Everything is for 528 to 548 eV. The edge is where the cross-section first reaches 0.25 Mb, the mean energy is weighted by it, and a peak is a maximum that stands out by 3% of the highest. An initial-state shift is the depth of r²SCAN's 1s level with no hole, less the mean in the perfect cell. For that, the levels of the half of the atoms that lie furthest from the defect are aligned with the perfect cell's. The O is the hydroxyl's, or at a vacancy the one within 4 Å whose level the vacancy changes most, up or down. It's compared with the O at the same site of the perfect film. A film's spectrum would be the mean over all its O. The initial-state shifts aren't corrected for the charged defect's periodic images or background. In, Ga and Zn count as bonded to O within 2.65, 2.35 and 2.5 Å, and to H within 2.45, 2.2 and 2.25, and H to O within 1.3.", "film's_making": "The film is modelled by 8 cubic, periodic and stoichiometric cells of 168 atoms, with no surface and no hydrogen of their own. A learned potential cooled each from a melt, at 270 K/ps from 1,900 to 700 K, at no pressure. r²SCAN relaxed the cells to zero pressure, though a cube keeps a shear stress of about 1 GPa, and aged them: it put a vacancy (neutral, and +2) or a proton at each O, or a hydride beside each metal atom, relaxed, undid that and relaxed again, and kept any form that was over 0.04 eV lower with no O–O or metal–metal bond. A wider search can still find lower ones. A sputtered or ALD film isn't made so, and its structure may differ.", "known_errors": "At three sites in r²SCAN with a whole hole, a 3×3×3 mesh in place of the four k-points changed the cross-section by 1% on average, and moved the edge and peaks by at most 0.1 eV, though a faint peak can come or go. No larger cell was tried, and no second code has repeated a spectrum.", "lab_check": "Six measured peaks of crystalline β-Ga₂O₃, In₂O₃ and Mg(OH)₂ were compared with our nearest ones. On the scale that we had fixed beforehand, from the highest peaks of ZnO and MgO, r²SCAN's with a whole hole were 1.0 eV off on average, or 30% of the peaks' spacing, which misses our bar of 15%. That matched different peaks of MgO, so after seeing the spectra we set the scale here on ZnO alone. On it the miss is 0.5 eV (15%) with a whole hole in either functional, which is no fresh test. Half a hole does as well on the oxides, but gives no separate first peak in the hydroxide. The heights weren't checked, and we found no measured spectrum of a film like these or of a defect.", "series": "O K edges: oxygen vacancies in amorphous InGaZnO₄ (cooled at 270 K/ps)", "cell": {"name": "cell 1, site 88", "atoms_with_no_defect": "In24 Ga24 Zn24 O96", "side_Å": 13.06, "film's_density_g/cm³": 5.75}, "charge": "+2", "metals_about_the_vacant_site_in_the_perfect_film": "InGaZn", "atoms_within_4_Å_of_the_defect_or_described_below,_by_their_numbers_in_this_cell,_xyz_in_Å": "the vacant site: 0.00 0.00 0.00; O 81: -0.45 -0.24 -1.73; In 18: 1.53 -0.76 -0.72; Zn 49: -0.44 0.71 1.82; O 159: 1.52 0.87 1.48; Ga 41: -0.73 1.53 -1.85; O 143: -1.97 -0.35 1.52; O 85: 1.85 -1.78 1.30; O 163: -1.97 2.04 -0.54; O 88: 0.77 2.46 -1.51; Ga 44: -2.96 0.79 0.56; O 119: 0.96 -2.52 -1.63; O 138: 2.79 0.60 -1.62; Ga 39: 1.75 -0.62 2.73; O 131: 0.09 -0.37 3.49; In 16: -1.47 -1.64 -2.92; O 141: -1.08 2.20 2.95; Ga 30: 2.45 2.43 1.81", "O": "atom 159", "is": "the most changed O within 4 Å", "neighbours_(and_how_many_O_each_metal_has)": "Ga at 1.85 Å (4 O), Ga at 1.96 Å (4 O), Zn at 2.00 Å (4 O)", "from_the_defect_Å": 2.29, "in_the_perfect_film": "Ga at 1.80 Å (4 O), Ga at 1.86 Å (4 O), In at 2.38 Å (6 O)", "moved_from_there_Å": 0.83, "initial-state_shift_in_r²SCAN_eV": 0.9, "of_which_the_change_from_the_perfect_film_eV": 0.8, "absorption_in_the_perfect_film": {"cross-section_in_Mb_at_every_0.5_eV_from_528_eV": {"r²SCAN, whole hole": "0.00 0.00 0.00 0.00 0.00 0.01 0.03 0.08 0.17 0.30 0.48 0.74 1.15 1.51 1.37 0.96 0.74 0.63 0.61 0.58 0.52 0.55 0.64 0.60 0.52 0.47 0.40 0.37 0.39 0.41 0.35 0.29 0.27 0.28 0.32 0.38 0.44 0.47 0.46 0.46 0.48", "r²SCAN, half a hole": "0.00 0.00 0.00 0.00 0.00 0.02 0.05 0.10 0.16 0.24 0.34 0.57 0.94 1.34 1.48 1.29 1.01 0.91 0.91 0.76 0.64 0.69 0.75 0.72 0.69 0.59 0.48 0.47 0.54 0.50 0.40 0.35 0.32 0.34 0.38 0.45 0.49 0.48 0.48 0.51 0.53", "LAK, whole hole": "0.00 0.00 0.00 0.00 0.00 0.01 0.03 0.09 0.18 0.31 0.48 0.72 1.13 1.49 1.34 0.93 0.70 0.60 0.58 0.56 0.50 0.52 0.61 0.58 0.50 0.46 0.39 0.36 0.37 0.40 0.35 0.29 0.26 0.27 0.31 0.37 0.43 0.47 0.46 0.46 0.48"}, "peaks_in_eV_(and_Mb)": {"r²SCAN, whole hole": "534.6 (1.53), 539.1 (0.64), 542.4 (0.42)", "r²SCAN, half a hole": "534.9 (1.48), 539.0 (0.75), 542.1 (0.55)", "LAK, whole hole": "534.6 (1.51), 539.1 (0.62), 542.5 (0.40)"}, "edge_eV": {"r²SCAN, whole hole": 532.33, "r²SCAN, half a hole": 532.58, "LAK, whole hole": 532.28}, "mean_energy_eV": {"r²SCAN, whole hole": 538.64, "r²SCAN, half a hole": 538.88, "LAK, whole hole": 538.63}}, "absorption_with_the_defect": {"cross-section_in_Mb_at_every_0.5_eV_from_528_eV": {"r²SCAN, whole hole": "0.00 0.00 0.00 0.00 0.00 0.00 0.01 0.03 0.11 0.31 0.63 0.98 1.26 1.39 1.24 0.88 0.75 0.79 0.81 0.73 0.62 0.50 0.41 0.43 0.46 0.44 0.44 0.46 0.47 0.44 0.39 0.36 0.37 0.40 0.39 0.34 0.36 0.43 0.45 0.42 0.39", "r²SCAN, half a hole": "0.00 0.00 0.00 0.00 0.00 0.00 0.02 0.07 0.18 0.33 0.47 0.69 1.06 1.39 1.38 1.09 1.00 1.07 1.05 0.96 0.78 0.60 0.57 0.60 0.57 0.55 0.57 0.60 0.57 0.52 0.46 0.45 0.48 0.47 0.41 0.40 0.46 0.50 0.48 0.45 0.47", "LAK, whole hole": "0.00 0.00 0.00 0.00 0.00 0.00 0.01 0.04 0.14 0.35 0.69 1.03 1.27 1.32 1.14 0.84 0.72 0.74 0.75 0.69 0.60 0.49 0.40 0.41 0.44 0.42 0.43 0.44 0.46 0.44 0.39 0.35 0.36 0.39 0.39 0.35 0.37 0.42 0.43 0.41 0.39"}, "peaks_in_eV_(and_Mb)": {"r²SCAN, whole hole": "534.5 (1.39), 536.8 (0.81), 541.9 (0.47), 544.6 (0.40), 546.9 (0.45)", "r²SCAN, half a hole": "534.7 (1.45), 536.6 (1.07), 541.5 (0.60), 546.6 (0.50)", "LAK, whole hole": "534.3 (1.33), 541.9 (0.46), 544.7 (0.40)"}, "edge_eV": {"r²SCAN, whole hole": 532.37, "r²SCAN, half a hole": 532.24, "LAK, whole hole": 532.3}, "mean_energy_eV": {"r²SCAN, whole hole": 538.59, "r²SCAN, half a hole": 538.84, "LAK, whole hole": 538.55}}, "change_from_the_perfect_film_eV": {"edge": {"r²SCAN, whole hole": 0.04, "r²SCAN, half a hole": -0.34, "LAK, whole hole": 0.02}, "mean energy": {"r²SCAN, whole hole": -0.05, "r²SCAN, half a hole": -0.04, "LAK, whole hole": -0.08}}, "run_times": ["r²SCAN ground state, with core levels and field gradients, in VASP, 2 runs (167 to 168 atoms): 705 to 793 s each on 16 vCPUs (AMD EPYC).", "r²SCAN single point with a core hole, and its absorption at that density, in VASP, 2 runs (167 to 168 atoms): 2,674 to 3,350 s each on 16 vCPUs (AMD EPYC, Intel Xeon).", "r²SCAN single point with half a core hole, and its absorption at that density, in VASP, 2 runs (167 to 168 atoms): 1,829 to 1,930 s each on 16 vCPUs (AMD EPYC, Intel Xeon).", "LAK single point with a core hole, and its absorption at that density, in VASP, 2 runs (167 to 168 atoms): 2,186 to 2,414 s each on 16 vCPUs (AMD EPYC, Intel Xeon).", "LAK ground state, with core levels and field gradients, in VASP, 2 runs (167 to 168 atoms): 1,006 to 1,327 s each on 16 vCPUs (AMD EPYC, Intel Xeon)."]}